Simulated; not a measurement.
{"formula": "Y3CSb", "space_group": "Cmcm", "property": "electric field gradients and quadrupole couplings", "method": {"name": "r²SCAN", "program": "dft", "known_error": "In our tests on 74 crystals, none a known magnet or with a U, 83 quadrupole couplings lay typically 10% from the measured ones, but small ones can be far off, and in four salts with nearly degenerate d orbitals Fe's Mössbauer splittings were mostly 1.6 to 3 times too large."}, "notes": ["The gradients are for atoms at rest. Vzz is the tensor's principal value of largest size. A coupling is the size of eQVzz/h, for the isotope's tabulated quadrupole moment Q (Stone, IAEA, INDC(NDS)-0833, 2021). A site's number counts its element's sites in the structure's order.", "Spin–orbit coupling is left out, which can move the gradients at and beside Sb. In our tests it moved some heavy elements' by next to nothing, and Bi's in Bi₂Se₃ by over half.", "The gradients are those of the magnetic state, whose order, uneven filling of the orbitals or slight distortion can give a site a gradient or an asymmetry that the structure's symmetry forbids. Where it makes a site's atoms differ, the largest is given. An NQR line leaves out the hyperfine field of that order, which would split it.", "The remaining notes are on the crystal's structure and ground state.", "r²SCAN can give a metal moments that are too large, or that the real one lacks, and can choose the wrong order."], "caution": "Some of these results are doubtful; see the notes after them.", "structure": {"cell": {"a": 3.887, "b": 12.644, "c": 9.631}, "sites": [["Y", "4c", 0, 0.052, 0.25], ["Y", "8f", 0, 0.3765, 0.0494], ["C", "4a", 0, 0, 0], ["Sb", "4c", 0, 0.7474, 0.25]], "relaxed_in": "r²SCAN", "starting_structure": "a calculated one from the Open Quantum Materials Database"}, "values": {"sites": {"Y1": {"Vzz_1e21_V_per_m2": -15.9, "asymmetry": 0.43}, "Y2": {"Vzz_1e21_V_per_m2": 6.74, "asymmetry": 0.47}, "C": {"Vzz_1e21_V_per_m2": -0.35, "asymmetry": 0.09}, "Sb": {"Vzz_1e21_V_per_m2": -9.14, "asymmetry": 0.27, "Vzz_axis": "along a", "isotope": "121Sb", "quadrupole_coupling_size_MHz": 120, "highest_NQR_line_MHz": 35.5}}}, "ground_state": {"method": "r²SCAN", "program": "dft", "energy_above_hull_meV_per_atom": 0, "magnetic_order": "antiferromagnetic"}, "notes_on_the_results": {"notes": ["By Löwdin's projections, Sb's p orbital along the axis of Vzz holds 1.34 electrons, and the two across it 1.31 each on average. These counts move charge from anions to cations, so they compare only between sites with like neighbours, and to about 0.03 electron. In our tests an imbalance of under 0.2 electron followed the gradient poorly.", "At Y1, Y2 and C, a coarser mesh of k-points may change the gradient by up to a quarter, or by 0.04 × 10²¹ V/m² where it is small."]}, "run_times": {"this_property": ["r²SCAN single point with electric field gradients, 2 runs (20 atoms, spin-polarised): 50 s (192 k-points) and 98 s (384 k-points) on 16 vCPUs (AMD EPYC).", "r²SCAN single point (20 atoms, 216 k-points, spin-polarised): 71 s on 16 vCPUs (AMD EPYC).", "Together these used 58 vCPU-minutes."]}}